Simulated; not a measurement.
{"formula": "GaTaO4", "space_group": "C2/m", "property": "phonon spectrum", "method": {"name": "harmonic phonons by finite displacements in r²SCAN", "program": "The DFT code for the forces and phonopy 4.13 for the interpolation, with our own scripts for the force constants and sums", "known_error": "In our tests of r²SCAN on insulators without moments, the highest optical frequency at Γ, without any longitudinal shift, was typically 1.3% from the measured one (91 crystals) and the entropy at 298 K 1.2% (62), with nine in ten within about 6 and 4%, but one soft polar mode was 30% too low."}, "notes": ["The force constants are from frozen waves at 6 distinct wavevectors, on a superlattice that is at least 7 Å across.", "The LO–TO splitting is from Born charges and ε∞ found by perturbation theory with r²SCAN.", "The optical frequencies at Γ are without the shift of the longitudinal modes.", "On a superlattice under 10 Å across the displacements may be off by 5% or more, since it has few of the long waves on which they rest.", "The sums over the modes are given whether or not the crystal survives to each temperature, and leave out anharmonicity and thermal expansion.", "An instability between the calculated wavevectors could be missed, as could a weak one to a uniform strain.", "The Debye temperature is that of a Debye spectrum with the same mean frequency, and can lie far from the usual one, which rests on the sound waves.", "The dispersion's lines are in the reciprocal axes of the conventional cell, and run from Γ up to the wave that doubles the primitive cell. A point with * is interpolated, which is least sure for the lowest branches, and can make a real mode imaginary. At ζ = 0 the longitudinal modes have their shift for that direction. On a superlattice under 10 Å across, a low mode with * can be off by half or more, as one was in our test of HfVGe.", "Wavevectors q are in the reciprocal axes of the conventional cell.", "The values leave out spin–orbit coupling.", "The remaining notes are on the crystal's structure and ground state.", "In a wide-gap oxide of Ti, V, Nb, Ta, Mo or W, the gap in r²SCAN is typically 0 to 15% below the measured edge of absorption, by our tests."], "caution": "The crystal's structure or ground state is in some doubt; see the notes after the results.", "structure": {"cell": {"a": 12.488, "b": 3.803, "c": 6.599, "beta": 107.87}, "sites": [["Ga", "4i", 0.1964, 0, 0.3129], ["Ta", "4i", 0.1045, 0, 0.7286], ["O", "4i", 0.0548, 0, 0.3678], ["O", "4i", 0.1382, 0, 0.0154], ["O", "4i", 0.2583, 0, 0.6459], ["O", "4i", 0.3632, 0, 0.2989]], "relaxed_in": "r²SCAN", "starting_structure": "a calculated one from the Open Quantum Materials Database"}, "values": {"has_imaginary_modes": false, "highest_frequency_cm-1": 1029, "optical_frequencies_at_gamma_cm-1": [88, 116, 142, 146, 180, 182, 216, 244, 245, 256, 257, 269, 271, 277, 292, 298, 337, 344, 372, 407, 424, 428, 484, 490, 497, 498, 551, 675, 705, 779, 790, 928, 938], "highest_longitudinal_frequency_at_gamma_cm-1": 1029, "frequencies_at_zone_boundary_cm-1": {"q = (0, 0, 1/2)": [52, 55, 84, 112, 115, 143, 144, 178, 185, 227, 229, 244, 258, 260, 261, 273, 284, 292, 299, 301, 358, 407, 434, 434, 482, 486, 498, 500, 527, 556, 678, 702, 766, 805, 932, 1028], "q = (1, 0, 0)": [57, 84, 85, 94, 136, 142, 164, 185, 193, 200, 241, 244, 252, 258, 269, 276, 278, 292, 300, 318, 332, 364, 414, 465, 469, 477, 487, 521, 551, 577, 674, 706, 771, 885, 916, 956], "q = (1, 0, 1/2)": [78, 79, 90, 114, 142, 145, 146, 186, 197, 201, 230, 230, 251, 252, 265, 278, 282, 283, 314, 319, 376, 377, 414, 446, 465, 471, 479, 550, 556, 556, 678, 703, 743, 825, 944, 988], "q = (1/2, 1/2, 0)": [95, 101, 122, 133, 150, 150, 164, 182, 211, 215, 226, 250, 253, 266, 288, 298, 308, 321, 322, 350, 360, 361, 380, 394, 407, 459, 474, 474, 636, 645, 711, 769, 824, 843, 944, 956], "q = (1/2, 1/2, 1/2)": [104, 124, 126, 138, 140, 148, 171, 201, 204, 225, 230, 235, 254, 264, 283, 291, 310, 315, 317, 338, 345, 379, 395, 399, 422, 458, 476, 478, 639, 640, 710, 753, 816, 837, 958, 967]}, "dispersion_cm-1": {"(ζ, 0, 0)": {"ζ = 0": [0, 0, 0, 88, 116, 142, 146, 180, 182, 221, 245, 256, 257, 267, 269, 277, 285, 297, 306, 337, 346, 389, 407, 424, 467, 484, 490, 498, 551, 579, 675, 705, 779, 887, 928, 944], "ζ = 1/2*": [38, 42, 83, 88, 117, 144, 155, 184, 185, 212, 245, 248, 257, 263, 269, 278, 287, 294, 305, 316, 339, 374, 413, 446, 468, 482, 489, 508, 551, 579, 675, 705, 775, 886, 920, 952], "ζ = 1": [57, 84, 85, 94, 136, 142, 164, 185, 193, 200, 241, 244, 252, 258, 269, 276, 278, 292, 300, 318, 332, 364, 414, 465, 469, 477, 487, 521, 551, 577, 674, 706, 771, 885, 916, 956]}, "(0, ζ, 0)": {"ζ = 0": [0, 0, 0, 88, 116, 142, 148, 180, 182, 216, 244, 245, 257, 266, 269, 271, 292, 297, 331, 337, 344, 372, 407, 424, 428, 484, 497, 498, 551, 602, 705, 779, 790, 852, 928, 938], "ζ = 1/2*": [98, 101, 125, 134, 135, 157, 163, 190, 208, 220, 222, 250, 253, 261, 294, 297, 308, 313, 324, 351, 361, 369, 373, 400, 403, 459, 469, 478, 636, 644, 712, 769, 824, 842, 944, 956], "ζ = 1": [57, 84, 85, 94, 136, 142, 164, 185, 193, 200, 241, 244, 252, 258, 269, 276, 278, 292, 300, 318, 332, 364, 414, 465, 469, 477, 487, 521, 551, 577, 674, 706, 771, 885, 916, 956]}, "(0, 0, ζ)": {"ζ = 0": [0, 0, 0, 88, 116, 142, 146, 180, 182, 217, 245, 251, 256, 257, 269, 272, 277, 295, 297, 337, 350, 407, 424, 428, 484, 490, 495, 498, 529, 551, 675, 705, 779, 808, 928, 1029], "ζ = 1/4*": [36, 36, 86, 87, 115, 133, 145, 178, 184, 222, 235, 256, 258, 261, 268, 272, 278, 281, 302, 320, 357, 408, 422, 435, 485, 486, 497, 499, 528, 553, 676, 704, 774, 805, 930, 1029], "ζ = 1/2": [52, 55, 84, 112, 115, 143, 144, 178, 185, 227, 229, 244, 258, 260, 261, 273, 284, 292, 299, 301, 358, 407, 434, 434, 482, 486, 498, 500, 527, 556, 678, 702, 766, 805, 932, 1028]}}, "density_of_states": {"bin_width_cm-1": 100, "percent_of_modes": [5, 18, 25, 16, 13, 3, 5, 6, 4, 5, 0]}, "mean_frequency_cm-1": 385, "mean_frequency_by_element_cm-1": {"Ga": 236, "Ta": 197, "O": 469}, "debye_temperature_of_the_mean_frequency_K": 739, "widest_gap_cm-1": 29, "branch_groups": [{"branches": 30, "range_cm-1": [0, 654], "kinetic_energy_percent": {"O": 61, "Ga": 20, "Ta": 19}}, {"branches": 4, "range_cm-1": [674, 887], "kinetic_energy_percent": {"O": 96}}, {"branches": 2, "range_cm-1": [916, 1029], "kinetic_energy_percent": {"O": 97}}], "zero_point_energy_meV_per_atom": 71.6, "vibrational_free_energy_meV_per_atom": {"50 K": 71, "100 K": 70, "200 K": 62, "298 K": 46, "600 K": -36, "1000 K": -201}, "vibrational_entropy_J_per_K_mol_atoms": {"50 K": 1.0, "100 K": 4.2, "200 K": 11.9, "298 K": 18.5, "600 K": 33.2, "1000 K": 45.2}, "isochoric_heat_capacity_J_per_K_mol_atoms": {"50 K": 2.4, "100 K": 7.5, "200 K": 14.7, "298 K": 18.5, "600 K": 22.8, "1000 K": 24.1}, "isochoric_specific_heat_at_298_K_J_per_g_K": 0.353, "mean_on_site_force_constant_N_per_m": {"Ga": 272, "Ta": 640, "O": 263}, "rms_displacement_along_one_axis_at_298_K_Å": {"Ga": 0.065, "Ta": 0.056, "O": 0.082}, "rms_displacement_along_one_axis_at_0_K_Å": {"Ga": 0.036, "Ta": 0.026, "O": 0.055}, "rms_displacement_by_axis_at_298_K_Å": {"Ga": {"a": 0.067, "b": 0.066, "c": 0.061}, "Ta": {"a": 0.06, "b": 0.052, "c": 0.056}, "O": {"a": 0.084, "b": 0.084, "c": 0.077}}}, "ground_state": {"method": "r²SCAN", "program": "dft", "energy_above_hull_meV_per_atom": 11, "magnetic_order": "none"}, "notes_on_the_results": {"notes": ["The zone's boundary is listed only where a wave doubles the cell. The softest mode there has 68% of its kinetic energy on Ta, 17% on Ga and 14% on O, and moves the atoms mostly along b.", "The remaining notes are on the crystal's structure and ground state.", "The crystal lies 11 meV per atom above another structure of this formula, one built by analogy with a form of InTaO₄, in space group P2/c."]}, "run_times": {"this_property": ["r²SCAN single point, 97 runs: from 12 s (12 atoms, 72 k-points) to 37 s (24 atoms, 36 k-points) on 4 vCPUs, summing to 41 min.", "r²SCAN DFPT permittivity and Born charges with their ground state (12 atoms, 72 k-points, further k-points of its own for the field's response): 10 s on 16 vCPUs (AMD EPYC).", "phonopy, phonon spectrum and thermal properties from given force constants (12 atoms): 6 s on 4 vCPUs (AMD EPYC).", "phonopy, phonon density of states from given force constants (12 atoms): 4 s on 4 vCPUs (AMD EPYC).", "phonopy, phonon dispersion from given force constants (12 atoms): 2 s on 4 vCPUs (AMD EPYC).", "Together these used 2.8 vCPU-hours."]}}